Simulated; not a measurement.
{"formula": "Ti3Ni2Cu", "space_group": "Cmmm", "property": "electric field gradients and quadrupole couplings", "method": {"name": "r²SCAN", "program": "our DFT code", "known_error": "In our tests on 74 crystals, none a known magnet or with a U, 83 quadrupole couplings lay typically 10% from the measured ones, but small ones can be far off, and in four salts with nearly degenerate d orbitals Fe's Mössbauer splittings were mostly 1.6 to 3 times too large."}, "notes": ["The gradients are for atoms at rest. Vzz is the tensor's principal value of largest size. A coupling is the size of eQVzz/h, for the isotope's tabulated quadrupole moment Q (Stone, IAEA, INDC(NDS)-0833, 2021). A site's number counts its element's sites in the structure's order.", "The gradient at Ni is less sure than the known error says. In our repeats of gradients over 0.3 × 10²¹ V/m² that passed our other checks, our DFT code's and VASP's sizes differed by over a quarter at 17 of 48 sites of Ni and 12 of 44 of Ir, against 4% of all others.", "The gradients are those of the magnetic state, whose order, uneven filling of the orbitals or slight distortion can give a site a gradient or an asymmetry that the structure's symmetry forbids. Where it makes a site's atoms differ, the largest is given. An NQR line leaves out the hyperfine field of that order, which would split it.", "The remaining notes are on the crystal's structure and ground state.", "r²SCAN can give a metal moments that are too large, or that the real one lacks, and can choose the wrong order."], "caution": "Some of these results are doubtful; see the notes after them.", "structure": {"cell": {"a": 4.226, "b": 12.886, "c": 3.025}, "sites": [["Ti", "2a", 0, 0, 0], ["Ti", "4i", 0, 0.3255, 0], ["Ni", "4j", 0, 0.1503, 0.5], ["Cu", "2c", 0.5, 0, 0.5]], "relaxed_in": "r²SCAN", "starting_structure": "a calculated one from the Alexandria database"}, "values": {"sites": {"Ti1": {"Vzz_1e21_V_per_m2": 1.51, "asymmetry": 0.2, "isotope": "49Ti", "quadrupole_coupling_size_MHz": 9.0, "highest_NQR_line_MHz": 1.92}, "Ti2": {"Vzz_1e21_V_per_m2": -0.81, "asymmetry": 0.39, "isotope": "49Ti", "quadrupole_coupling_size_MHz": 4.85, "highest_NQR_line_MHz": 1.02}, "Ni": {"Vzz_1e21_V_per_m2": -1.96, "asymmetry": 0.23, "isotope": "61Ni", "quadrupole_coupling_size_MHz": 7.66, "highest_NQR_line_MHz": 3.86}, "Cu": {"Vzz_1e21_V_per_m2": -1.39, "asymmetry": 0.07, "Vzz_axis": "along b", "isotope": "63Cu", "quadrupole_coupling_size_MHz": 7.37, "highest_NQR_line_MHz": 3.69}}}, "ground_state": {"method": "r²SCAN", "program": "our DFT code", "energy_above_hull_meV_per_atom": 74, "magnetic_order": "antiferromagnetic", "kind_of_order_is_decided_in_this_method": false}, "notes_on_the_results": {"notes": ["By Löwdin's projections, Cu's d orbitals hold 9.64 electrons, and dxy + dx²−y² − (dxz + dyz)/2 − dz² is −0.01, with z along the axis of Vzz. These counts move charge from anions to cations, so they compare only between sites with like neighbours, and to about 0.03 electron. A positive imbalance makes Vzz more positive, but uneven p orbitals, which aren't counted, often outweigh it.", "At Ti1, Ti2 and Ni, a coarser mesh of k-points may change the gradient by up to a quarter, or by 0.04 × 10²¹ V/m² where it is small.", "The remaining notes are on the crystal's structure and ground state.", "The magnetic order is undecided, since the lowest states are too close to rank with confidence."]}, "run_times": {"this_property": ["Our DFT code, r²SCAN single point with electric field gradients, 2 runs (12 atoms, spin-polarised): 32 s (540 k-points) and 64 s (1,152 k-points) on 16 vCPUs (AMD EPYC).", "Our DFT code, r²SCAN single point (12 atoms, 540 k-points, spin-polarised): 33 s on 16 vCPUs (AMD EPYC).", "Together these used 34 vCPU-minutes."]}}